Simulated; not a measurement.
{"formula": "Ti4CoNi", "space_group": "P4/mcc", "property": "Bader charges", "method": {"name": "r²SCAN, with Bader's analysis of the density", "program": "our DFT code", "known_error": "In our tests on over 100 crystals, our DFT code's and VASP's mean charges of an element differed by 0.01 e in the median, and by about 0.3 e at most, in perchlorates, where our DFT code's match a calculation with all the electrons."}, "notes": ["A Bader charge is not an oxidation state: in a salt it's usually smaller, and in an alloy it also counts how the atoms share the space.", "Our own script averages the atoms' charges, and gives any maximum of the density on a bond between two like atoms of a non-metal or metalloid to those atoms.", "Electrons between the atoms, as in an electride, count as an atom's unless the density has a maximum there.", "The remaining notes are on the crystal's structure and ground state.", "r²SCAN puts the magnetic metals Cr, Fe and Co too low in energy beside many of their compounds, so one that has been made can seem unstable, most of all where that element is among its competing phases."], "caution": "The crystal's structure or ground state is in some doubt; see the notes after the results.", "structure": {"cell": {"a": 5.912, "c": 5.05}, "sites": [["Ti", "8m", 0.1621, 0.328, 0], ["Co", "2a", 0, 0, 0.25], ["Ni", "2c", 0.5, 0.5, 0.25]], "relaxed_in": "r²SCAN", "starting_structure": "a calculated one from the Alexandria database"}, "values": {"mean_charges_e": {"Ti": 0.9, "Co": -1.93, "Ni": -1.66}, "mean_basin_volumes_Å3": {"Ti": 12.9, "Co": 18.4, "Ni": 18.2}}, "ground_state": {"method": "r²SCAN", "program": "our DFT code", "energy_above_hull_meV_per_atom": 66, "magnetic_order": "antiferromagnetic", "kind_of_order_is_decided_in_this_method": false}, "notes_on_the_results": {"notes": ["The remaining notes are on the crystal's structure and ground state.", "Another structure of this formula, one from OQMD in space group P4/mmm, lies 57 meV per atom below the crystal.", "The magnetic order is undecided, since the lowest states are too close to rank with confidence. DFT often gives a metal weak moments that the real one lacks, so this one's may not be real."]}, "run_times": {"this_property": ["Our DFT code, r²SCAN single point with Bader charges (24 atoms, 250 k-points, spin-polarised): 73 s on 16 vCPUs (Intel Xeon)."]}}